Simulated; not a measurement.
{"formula": "TlS", "space_group": "I4/mcm", "property": "the gap and the moments in a hybrid functional", "method": {"name": "a hybrid functional, starting from the crystal as relaxed in r²SCAN+rVV10", "program": "dft", "settings": {"hybrid": "r2SCANh"}, "run_in": "r²SCANh", "as_run": ["The DFT code calculated the crystal as relaxed in r²SCAN+rVV10, with no atom moved, in r²SCANh, which has 10% exact exchange at every range, with the rest of exchange and correlation from r²SCAN."], "in_general": "Bands and any moments are made self-consistent in the hybrid from the ground state's magnetic order, with atoms held and without spin–orbit coupling. The less a crystal screens, the more exact exchange it needs. In our tests against 125 nonmagnetic solids' measured gaps, HSE06 was mostly nearer where PBE0 gave under 5 eV, which averaged 0.5 too wide. PBE0 was nearer above. Beyond 6.5 eV both fell short. The DFT code gives the levels and the moments, and our own scripts find the band edges among them.", "caveats": ["Spin–orbit coupling, which is left out, may narrow this gap. In our tests on 202 insulators with thallium, pooled over methods from PBE and r²SCAN to hybrids and G₀W₀, it took 0.15 eV off the gap in the median, and up to 1.0."]}, "notes": ["The DFT code calculated the crystal as relaxed in r²SCAN+rVV10, with no atom moved, in r²SCANh, which has 10% exact exchange at every range, with the rest of exchange and correlation from r²SCAN."], "values": {"band_gap_by_r²SCANh_in_eV": 1.11}, "structure": {"cell": {"a": 7.761, "c": 6.855}, "sites": [["Tl", "4a", 0, 0, 0.25], ["Tl", "4b", 0, 0.5, 0.25], ["S", "8h", 0.1745, 0.6745, 0]], "relaxed_in": "r²SCAN+rVV10", "starting_structure": "a measured one from the Crystallography Open Database"}, "notes_on_the_results": {"notes": ["Band gap (r²SCANh): 1.11 eV, indirect, from the zone-boundary point k = (1, 0, 0) to a point near k = (0.5, 0.5, 0.26). The least direct gap is 1.67 eV, at a point near k = (1, 0, 0.09). Spin–orbit coupling, which is left out, may narrow this gap. In our tests on 202 insulators with thallium, pooled over methods from PBE and r²SCAN to hybrids and G₀W₀, it took 0.15 eV off the gap in the median, and up to 1.0. r²SCAN+rVV10's own gap is 0.60 eV, and its least direct gap is 1.18 eV. Here k is in the reciprocal axes of the conventional cell."]}, "run_times": {"this_calculation": ["r²SCANh single point (8 atoms, 5×5×5 k-mesh): 16 s on 16 vCPUs (AMD EPYC).", "r²SCANh single point with band energies (8 atoms, 5×5×5 k-mesh, bands at 5 k-points): 84 s on 16 vCPUs (AMD EPYC).", "Together these used 27 vCPU-minutes."]}}